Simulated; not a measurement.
{"material": "AlN with Mg on 8.33% of the cation sites and Si on 8.33% of the cation sites, stress-free", "series": ["AlN with 4 Mg on cation sites and 4 X on cation sites, in a cell of 48 formula units, stress-free: the element X changes", "AlN with n Mg on cation sites and n Si on cation sites, in a cell of 48 formula units, stress-free: the number n changes", "Wurtzites with 4 Mg on cation sites and 4 Si on cation sites, in a cell of 48 formula units, stress-free: the host changes", "AlN with 4 X on cation sites and 4 Si on cation sites, in a cell of 48 formula units, stress-free: the element X changes"], "method": "Plane-wave PAW DFT in our DFT code, with static nuclei, in a neutral periodic cell of 48 formula units, Al40Mg4Si4N48. Structures were searched with the learned potential PET-MAD, which also proposed the steps, and relaxed on r²SCAN+rVV10's forces at the k-point (¼, ¼, ¼). Values in r²SCAN, PBEsol and LDA are each relaxed again in that functional, on its own lattice, and HSE06's are single points on the r²SCAN+rVV10 structures. Energies, gaps and charges are taken on four k-points that include Γ, after a search for lower electronic states, which also tries spin in the main method, and in the others if the gap is narrow. A gap is between the last filled and the first empty level there, a defect's included. The smooth cutoff is centred at 570 eV, or 510 eV in HSE06. The cell's size and c/a are free, and it keeps its hexagonal or cubic shape. The cations are in one fixed quasi-random arrangement. Coordinations are Hoppe's effective ones, with their weighted bond lengths. The layered structure is the wurtzite's own cell, relaxed with each column's mean buckling held at zero, so it needn't be a minimum. Rock salt and zinc blende have a quasi-random arrangement of their own. Two cells' levels are lined up by the mean electrostatic potential at their N atoms. There is no vibrational, surface or interface energy.", "known_errors": ["The checks against measurements give mean differences, for r²SCAN+rVV10 unless another method is named. Our marks were set beforehand. A value's is in brackets, and changes between compositions or stresses have to be within 50% of their size, with 80% going the right way.", "The lattice constant a, against AlScN and GaScN films: 0.8% off on 13 values (mark 1%); the changes are 31% off; 9 of 9 go the right way. This met our marks.", "The ratio c/a, against AlScN, AlBN, GaScN and ZnMgO films: 0.9% off on 20 values (mark 1.5%); the changes are 33% off; 12 of 12 go the right way. This met our marks.", "The HSE06 gap, against AlScN, AlBN, AlYN and ZnMgO films: 12% off on 13 values (mark 10%); the changes are 39% off; 7 of 8 go the right way. This missed our marks.", "The dopant's share past which rock salt is lower than wurtzite, against where it first appears in films: 33% off on 4 values (mark 25%). This missed our marks. It's 49% against 35 to 40% in AlScN, 37% against 58% in ZnMgO, and 19% against 30% in AlCrN.", "Other dopants weren't checked, nor the effects of vacancies or strain.", "VASP's r²SCAN+rVV10 differs by 1% on 7 energies (of 339 meV per formula unit on average).", "In undoped crystals, on 33 energies (of 350 meV per formula unit on average), the differences from the RPA are 3% for r²SCAN+rVV10, 5% for r²SCAN, 9% for PBEsol, 6% for LDA and 4% for HSE06.", "A doped cell's stress-free phases are searched twice, the second time harder. So a lower form may remain.", "Another quasi-random arrangement of the dopants changed 36 energies between phases by 5% on average, and 27 meV per formula unit at most."], "energy_over_the_wurtzite_phase_meV_per_formula_unit": {"layered hexagonal (held flat)": {"r²SCAN+rVV10": 211.7, "r²SCAN": 222.0, "PBEsol": 176.8, "LDA": 172.0, "HSE06": 209.7, "methods_agree_on_the_sign": "yes"}, "rock salt": {"r²SCAN+rVV10": 292.3, "r²SCAN": 334.1, "PBEsol": 199.1, "LDA": 182.4, "HSE06": 283.8, "methods_agree_on_the_sign": "yes"}, "zinc blende": {"r²SCAN+rVV10": 23.3, "r²SCAN": 23.7, "PBEsol": 21.1, "LDA": 21.3, "HSE06": 27.2, "methods_agree_on_the_sign": "yes"}}, "lowest_of_these": {"r²SCAN+rVV10": "wurtzite", "r²SCAN": "wurtzite", "PBEsol": "wurtzite", "LDA": "wurtzite", "HSE06": "wurtzite"}, "changes": {"from": "AlN, stress-free", "the layered hexagonal (held flat) phase's energy over the wurtzite phase's, in meV per formula unit": {"r²SCAN+rVV10": -5.7, "r²SCAN": -5.4, "PBEsol": -7.9, "LDA": -9.2, "HSE06": -6.2, "methods_agree_on_the_sign": "yes"}, "the rock salt phase's energy over the wurtzite phase's, in meV per formula unit": {"r²SCAN+rVV10": -8.6, "r²SCAN": -8.1, "PBEsol": -9.6, "LDA": -11.6, "HSE06": -6.6, "methods_agree_on_the_sign": "yes"}, "the zinc blende phase's energy over the wurtzite phase's, in meV per formula unit": {"r²SCAN+rVV10": -24.6, "r²SCAN": -24.6, "PBEsol": -23.4, "LDA": -23.8, "HSE06": -25.1, "methods_agree_on_the_sign": "yes"}, "the wurtzite phase's gap, in eV": {"r²SCAN+rVV10": -0.71, "r²SCAN": -0.71, "PBEsol": -0.64, "LDA": -0.7, "HSE06": -0.67, "methods_agree_on_the_sign": "yes"}, "the wurtzite phase's last filled and first empty levels, in eV": {"HSE06": [0.45, -0.22]}}, "phases": {"wurtzite": {"search": "PET-MAD relaxed 51 starts, of which 51 kept this phase, and r²SCAN+rVV10 refined 2.", "r²SCAN+rVV10": {"a_A": 3.109, "c_A": 4.983, "c_over_a": 1.603, "mean_u": 0.3817, "least_and_most_buckling_of_a_column_A": [0.49, 0.67], "volume_per_cation_site_A3": 20.86, "by_element": {"Al": {"coordination": 3.9, "bond_A": 1.885, "bader_charge_e": 2.5}, "Mg": {"coordination": 4.0, "bond_A": 2.024, "bader_charge_e": 1.69}, "Si": {"coordination": 3.9, "bond_A": 1.78, "bader_charge_e": 3.14}, "N": {"coordination": 3.8, "bond_A": 1.88, "bader_charge_e": -2.49}}}, "r²SCAN": {"a_A": 3.113, "c_A": 4.99}, "PBEsol": {"a_A": 3.119, "c_A": 4.993}, "LDA": {"a_A": 3.094, "c_A": 4.953}, "gap_eV": {"r²SCAN+rVV10": 4.18, "r²SCAN": 4.19, "PBEsol": 3.47, "LDA": 3.72, "HSE06": 4.96}}, "layered hexagonal (held flat)": {"r²SCAN+rVV10": {"a_A": 3.298, "c_A": 4.131, "c_over_a": 1.253, "mean_u": 0.5, "least_and_most_buckling_of_a_column_A": [0.0, 0.0], "volume_per_cation_site_A3": 19.46, "by_element": {"Al": {"coordination": 4.6, "bond_A": 1.944, "bader_charge_e": 2.53}, "Mg": {"coordination": 4.8, "bond_A": 2.052, "bader_charge_e": 1.71}, "Si": {"coordination": 4.7, "bond_A": 1.847, "bader_charge_e": 3.16}, "N": {"coordination": 4.6, "bond_A": 1.94, "bader_charge_e": -2.51}}}, "r²SCAN": {"a_A": 3.301, "c_A": 4.137}, "PBEsol": {"a_A": 3.31, "c_A": 4.139}, "LDA": {"a_A": 3.284, "c_A": 4.1}, "gap_eV": {"r²SCAN+rVV10": 3.72, "r²SCAN": 3.74, "PBEsol": 3.05, "LDA": 3.21, "HSE06": 4.46}, "last_filled_and_first_empty_levels'_shifts_from_the_wurtzite_phase_eV": {"HSE06": [0.79, 0.29]}}, "rock salt": {"search": "PET-MAD relaxed 51 starts, of which 51 kept this phase, and r²SCAN+rVV10 refined 2.", "r²SCAN+rVV10": {"a_A": 4.041, "volume_per_cation_site_A3": 16.49, "by_element": {"Al": {"coordination": 5.9, "bond_A": 2.018, "bader_charge_e": 2.54}, "Si": {"coordination": 5.9, "bond_A": 1.935, "bader_charge_e": 3.15}, "Mg": {"coordination": 6.0, "bond_A": 2.101, "bader_charge_e": 1.71}, "N": {"coordination": 5.9, "bond_A": 2.014, "bader_charge_e": -2.52}}}, "r²SCAN": {"a_A": 4.045}, "PBEsol": {"a_A": 4.052}, "LDA": {"a_A": 4.017}, "gap_eV": {"r²SCAN+rVV10": 4.54, "r²SCAN": 4.54, "PBEsol": 3.7, "LDA": 3.83, "HSE06": 5.2}, "last_filled_and_first_empty_levels'_shifts_from_the_wurtzite_phase_eV": {"HSE06": [0.5, 0.73]}}, "zinc blende": {"search": "PET-MAD relaxed 51 starts, of which 51 kept this phase, and r²SCAN+rVV10 refined 2.", "r²SCAN+rVV10": {"a_A": 4.372, "volume_per_cation_site_A3": 20.89, "by_element": {"Al": {"coordination": 4.0, "bond_A": 1.889, "bader_charge_e": 2.49}, "Si": {"coordination": 3.9, "bond_A": 1.773, "bader_charge_e": 3.13}, "Mg": {"coordination": 4.0, "bond_A": 2.026, "bader_charge_e": 1.69}, "N": {"coordination": 3.9, "bond_A": 1.882, "bader_charge_e": -2.48}}}, "r²SCAN": {"a_A": 4.377}, "PBEsol": {"a_A": 4.383}, "LDA": {"a_A": 4.348}, "gap_eV": {"r²SCAN+rVV10": 2.95, "r²SCAN": 2.99, "PBEsol": 2.31, "LDA": 2.34, "HSE06": 3.63}, "last_filled_and_first_empty_levels'_shifts_from_the_wurtzite_phase_eV": {"HSE06": [0.3, -1.02]}}}, "r²SCAN+rVV10_structure_of_the_wurtzite_phase": {"cell_A": [[9.328, 0.0, 0.0], [0.0, 10.771, 0.0], [0.0, 0.0, 9.966]], "fractional_positions": {"Al": "0.9992 0.9987 0.9989; 0.1675 0.2492 0.9977; 0.0012 0.1671 0.2496; 0.1652 0.4143 0.2505; 0.0013 0.9994 0.5009; 0.1689 0.2491 0.5020; 0.9991 0.1672 0.7503; 0.1671 0.4157 0.7468; 0.0005 0.4990 0.9964; 0.1697 0.7493 0.9981; 0.9985 0.6649 0.2522; 0.1674 0.9178 0.2512; 0.0007 0.5017 0.5029; 0.1603 0.7521 0.5023; 0.0000 0.6680 0.7507; 0.1652 0.9172 0.7522; 0.3343 0.9978 0.9964; 0.5009 0.2522 0.9997; 0.3335 0.1668 0.2496; 0.4982 0.4163 0.2482; 0.4963 0.2485 0.5025; 0.3349 0.1633 0.7513; 0.3327 0.5016 0.0006; 0.4984 0.7465 0.9955; 0.5028 0.9200 0.2520; 0.5041 0.7518 0.5002; 0.4998 0.9153 0.7519; 0.8319 0.2531 0.9963; 0.6641 0.1672 0.2521; 0.6654 0.9994 0.5017; 0.8331 0.2475 0.5007; 0.6652 0.1676 0.7499; 0.8335 0.4179 0.7490; 0.6675 0.5007 0.9962; 0.8331 0.7502 0.9962; 0.8305 0.9202 0.2539; 0.6662 0.5008 0.5007; 0.8353 0.7523 0.5021; 0.6692 0.6679 0.7480; 0.8353 0.9169 0.7504", "Mg": "0.3329 0.0000 0.5013; 0.5000 0.4165 0.7493; 0.3333 0.6684 0.7474; 0.6674 0.0011 0.9956", "Si": "0.3332 0.6623 0.2519; 0.3308 0.4974 0.5001; 0.8355 0.4168 0.2524; 0.6692 0.6652 0.2539", "N": "0.9982 0.9996 0.1906; 0.1658 0.2518 0.1887; 0.0005 0.1688 0.4390; 0.1719 0.4223 0.4397; 0.9998 0.0032 0.6906; 0.1658 0.2492 0.6918; 0.9987 0.1679 0.9426; 0.1678 0.4173 0.9406; 0.9908 0.4950 0.1939; 0.1768 0.7417 0.1963; 0.9973 0.6639 0.4388; 0.1558 0.9101 0.4347; 0.0001 0.4996 0.6907; 0.1547 0.7555 0.6871; 0.0012 0.6648 0.9459; 0.1649 0.9152 0.9458; 0.3343 0.9983 0.1907; 0.5005 0.2526 0.1922; 0.3318 0.1786 0.4343; 0.4917 0.4245 0.4404; 0.3318 0.9977 0.7049; 0.4987 0.2398 0.6868; 0.3340 0.1676 0.9440; 0.4991 0.4208 0.9582; 0.3301 0.5074 0.1967; 0.5017 0.7340 0.1987; 0.3330 0.6569 0.4328; 0.5095 0.9096 0.4359; 0.3221 0.4957 0.6691; 0.5126 0.7528 0.6834; 0.3324 0.6642 0.9520; 0.4915 0.9073 0.9414; 0.6679 0.0024 0.2004; 0.8321 0.2631 0.1936; 0.6662 0.1698 0.4411; 0.8341 0.4166 0.4295; 0.6687 0.0003 0.6931; 0.8343 0.2526 0.6887; 0.6672 0.1803 0.9375; 0.8344 0.4197 0.9404; 0.6779 0.5046 0.1990; 0.8226 0.7449 0.1942; 0.6695 0.6646 0.4289; 0.8340 0.9169 0.4429; 0.6788 0.5059 0.6837; 0.8348 0.7499 0.6899; 0.6675 0.6655 0.9413; 0.8448 0.9098 0.9374"}}, "run_times": ["one phase's search with PET-MAD, and its r²SCAN+rVV10 relaxations in our DFT code, 6 runs (96 atoms): 68 to 219 s each on 8 vCPUs (AMD EPYC).", "one route's r²SCAN+rVV10 relaxations and elastic bands in our DFT code, with starts and steps from PET-MAD (96 atoms): 511 s on 8 vCPUs (AMD EPYC).", "r²SCAN+rVV10 single points in our DFT code, with a search for lower electronic states and Bader charges (96 atoms): 1,383 s on 8 vCPUs (Intel Xeon).", "the phases, bands and saddle relaxed again in r²SCAN, in our DFT code, with steps from PET-MAD (96 atoms): 586 s on 8 vCPUs (Intel Xeon).", "r²SCAN single points in our DFT code, with a search for lower electronic states (96 atoms): 123 s on 8 vCPUs (Intel Xeon).", "the phases, bands and saddle relaxed again in PBEsol, in our DFT code, with steps from PET-MAD (96 atoms): 338 s on 8 vCPUs (Intel Xeon).", "PBEsol single points in our DFT code, with a search for lower electronic states (96 atoms): 74 s on 8 vCPUs (Intel Xeon).", "the phases, bands and saddle relaxed again in LDA, in our DFT code, with steps from PET-MAD (96 atoms): 378 s on 8 vCPUs (Intel Xeon).", "LDA single points in our DFT code, with a search for lower electronic states (96 atoms): 75 s on 8 vCPUs (Intel Xeon).", "HSE06 single points in our DFT code, with a search for lower electronic states (96 atoms): 558 s on 16 vCPUs (AMD EPYC)."]}